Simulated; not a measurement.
{"formula": "Ba2CaP2", "space_group": "P2_1/c", "property": "band gap under pressure", "method": {"name": "r²SCAN+rVV10, from cells of slightly less and more volume with the shape and atoms relaxed, at 0 K", "program": "dft", "known_error": "In our tests of r²SCAN on nine mostly stiff crystals without moments, the gap's dE/d ln V was on average 1.0 eV from the measured one and its dE/dP 7 meV per GPa, though a soft crystal's error per GPa can be many times that."}, "notes": ["The remaining notes are on the crystal's structure and ground state.", "The gap in r²SCAN+rVV10 is typically 20 to 30% too narrow, by our tests."], "caution": "Some of these results are doubtful; see the notes after them.", "structure": {"cell": {"a": 9.844, "b": 8.286, "c": 8.182, "beta": 97.67}, "sites": [["Ba", "4e", 0.0726, 0.2264, 0.0342], ["Ba", "4e", 0.3221, 0.6577, 0.943], ["Ca", "4e", 0.3758, 0.0934, 0.8509], ["P", "4e", 0.127, 0.5631, 0.2392], ["P", "4e", 0.4063, 0.1124, 0.1996]], "relaxed_in": "r²SCAN+rVV10", "starting_structure": "a calculated one from the Alexandria database"}, "values": {"gap_slope_with_pressure_meV_per_GPa": -4.8, "gap_slope_with_log_volume_eV": 0.17, "least_direct_gap_slope_with_log_volume_eV": -0.09, "hydrostatic_bulk_modulus_GPa": 35.9}, "ground_state": {"method": "r²SCAN+rVV10", "program": "dft", "energy_above_hull_meV_per_atom": 0, "band_gap_eV": 1.76, "magnetic_order": "none"}, "notes_on_the_results": {"notes": ["With 2% less and more volume (steps of 0.02 in ln V), and the shape and atoms relaxed, the pressure changes by +0.75 and −0.69 GPa, which is a bulk modulus of 35.9 GPa. Each 1% of volume changes a by 0.37%, b by 0.35% and c by 0.27%, and the angles too.", "The r²SCAN+rVV10 gap changes by −5 meV when squeezed and by +2 meV when stretched, so dE/d ln V is 0.17 eV and dE/dP is −4.8 meV per GPa. The two sides differ, so that slope is rough.", "The least direct gap changes by +2 meV when squeezed and by −2 meV when stretched, so its dE/d ln V is −0.09 eV and its dE/dP is 2.6 meV per GPa.", "A slope of under 1 eV in the volume is within the method's error, so even its sign is unsure."]}, "run_times": {"this_property": ["r²SCAN+rVV10 relaxation in a fixed cell, 9 runs (20 atoms, 60 k-points): from 14 s (2 steps) to 41 s (4 steps) on 16 vCPUs (AMD EPYC), summing to 4.2 min.", "r²SCAN+rVV10 single point with band energies, 3 runs (20 atoms, 18 k-points, bands at 48 k-points): 17 to 23 s each on 16 vCPUs (AMD EPYC), summing to 58 s.", "Together these used 82 vCPU-minutes."]}}